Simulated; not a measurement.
{"material": "amorphous Hf₀.₉Mg₀.₁O₁.₉ on GaN", "family": "amorphous insulators on GaN and silicon carbide", "design": {"channel": "GaN", "host": "Hf", "guest": "Mg", "share": 0.1, "nitrogen": 0}, "what": "one periodic stack of amorphous Hf₀.₉Mg₀.₁O₁.₉ and GaN(0001), with two interfaces", "formula": "Ga120Hf33Mg4H18N120O79", "method": "Quenched from the melt with the learned potential PET-MAD, and partly relaxed in r²SCAN with the channel's inner planes held. The barriers use this stack's line-up, HSE06 edges for the channel, and dielectric-dependent PBE0 edges for the vibrating glass. The channel is two mirrored halves, whose backs are capped with hydrogen and face each other across a gap.", "check_against_measurements": {"summary": "Barriers for holes were compared with 18 photoemission values from three groups, mostly of simple oxides on GaN. A change of insulator within one group's values was 0.63 eV off, against 1.03 eV for predicting no change, but among the metal oxides alone it was hardly better than predicting no change. Barriers for electrons failed the same check (1.6 eV off, no better than no change), and oxynitrides, the interface's own dipole and the other properties are unchecked.", "properties": {"barrier for holes": {"bar": "missed, with an error in a change of 0.63 eV, where 0.5 was allowed and predicting no change gives 1.03", "least_change_taken_as_resolved": "0.65 eV"}}, "failed": {"barrier for electrons": "an error in a change of 1.63 eV, against a bar of 0.50 and 1.60 for predicting no change"}}, "known_limit": "Against 12 measured cases on GaN and SiC, ten of this method's conduction edges were within about 0.8 eV, as often high as low. MgO's was about 3 eV too low, and that of an oxide of Al and Ti 1.5 eV too high. So a change in the barrier for electrons between insulators was no better than predicting none.", "caveats": ["By our own rule, a cell is partly crystallised if its cations' strongest Bragg peak is over half a perfect crystal's. Glassy ones have 0.15 to 0.4 of it, and some lie between.", "The hybrid's gaps of these glasses can miss those of real films by about 2 eV either way. Silica's is 9.9 eV against a measured 8.9 (Afanas'ev and Stesmans, 2000), and MgO's barriers on GaN are 2.3 eV for holes and 0.1 for electrons, against a measured 1.2 and 2.8 (Supardan and colleagues, 2019)."], "against_photoemission": "This very pair wasn't compared. In the check's HfO₂ on GaN, the barrier for holes is 0.31 eV above the median of 2 series of measurements (whose values span 1.3 eV). This design may miss by another amount.", "quench_ps": 13.8, "partly_crystallised": false, "strongest_bragg_peak_of_the_cations": 0.436, "barriers_ev": {"electrons": 2.517, "holes": 0.32}, "r2scan_gap_at_one_k_point_ev": 2.106, "largest_force_left_ev_angstrom": 0.045, "structure_from_learned_potential": {"lattice_angstrom": [[9.567, 5.524, 0.0], [-9.567, 5.524, 0.0], [0.0, 0.0, 45.425]], "sites_fractional": [["Ga", 0.9967, 0.495, 0.6163], ["Ga", 0.1632, 0.8323, 0.6165], ["Ga", 0.9938, 0.9968, 0.6183], ["Ga", 0.163, 0.3277, 0.6208], ["Ga", 0.3317, 0.6651, 0.6195], ["Ga", 0.3307, 0.1633, 0.6178], ["Ga", 0.4975, 0.4993, 0.6095], ["Ga", 0.6616, 0.8359, 0.6192], ["Ga", 0.4946, 0.9942, 0.6184], ["Ga", 0.6653, 0.3333, 0.6166], ["Ga", 0.8363, 0.6643, 0.6158], ["Ga", 0.8329, 0.1638, 0.6197], ["N", 0.1649, 0.6642, 0.6045], ["N", 0.3322, 0.9994, 0.6032], ["N", 0.1641, 0.1636, 0.6051], ["N", 0.328, 0.4959, 0.6043], ["N", 0.4958, 0.8299, 0.6033], ["N", 0.4962, 0.3309, 0.6028], ["N", 0.6666, 0.6683, 0.6051], ["N", 0.8285, 0.997, 0.6037], ["N", 0.6638, 0.1635, 0.6055], ["N", 0.8314, 0.4963, 0.6018], ["N", 0.998, 0.834, 0.6024], ["N", 0.9997, 0.3289, 0.6037], ["Ga", 0.1667, 0.6665, 0.5608], ["Ga", 0.3336, 0.9999, 0.5604], ["Ga", 0.166, 0.1664, 0.5613], ["Ga", 0.3297, 0.4993, 0.5602], ["Ga", 0.4995, 0.833, 0.5607], ["Ga", 0.4994, 0.331, 0.5593], ["Ga", 0.6688, 0.6695, 0.56], ["Ga", 0.833, 0.0001, 0.5609], ["Ga", 0.6668, 0.1654, 0.5613], ["Ga", 0.8335, 0.4994, 0.5596], ["Ga", 0.0005, 0.8345, 0.56], ["Ga", 0.9997, 0.3319, 0.5609], ["N", 0.0, 0.5, 0.5464], ["N", 0.1667, 0.8333, 0.5464], ["N", 0.0, 0.0, 0.5464], ["N", 0.1667, 0.3333, 0.5464], ["N", 0.3333, 0.6667, 0.5464], ["N", 0.3333, 0.1667, 0.5464], ["N", 0.5, 0.5, 0.5464], ["N", 0.6667, 0.8333, 0.5464], ["N", 0.5, 0.0, 0.5464], ["N", 0.6667, 0.3333, 0.5464], ["N", 0.8333, 0.6667, 0.5464], ["N", 0.8333, 0.1667, 0.5464], ["Ga", 0.0, 0.5, 0.5033], ["Ga", 0.1667, 0.8333, 0.5033], ["Ga", 0.0, 0.0, 0.5033], ["Ga", 0.1667, 0.3333, 0.5033], ["Ga", 0.3333, 0.6667, 0.5033], ["Ga", 0.3333, 0.1667, 0.5033], ["Ga", 0.5, 0.5, 0.5033], ["Ga", 0.6667, 0.8333, 0.5033], ["Ga", 0.5, 0.0, 0.5033], ["Ga", 0.6667, 0.3333, 0.5033], ["Ga", 0.8333, 0.6667, 0.5033], ["Ga", 0.8333, 0.1667, 0.5033], ["N", 0.1667, 0.6667, 0.4892], ["N", 0.3333, 1.0, 0.4892], ["N", 0.1667, 0.1667, 0.4892], ["N", 0.3333, 0.5, 0.4892], ["N", 0.5, 0.8333, 0.4892], ["N", 0.5, 0.3333, 0.4892], ["N", 0.6667, 0.6667, 0.4892], ["N", 0.8333, 1.0, 0.4892], ["N", 0.6667, 0.1667, 0.4892], ["N", 0.8333, 0.5, 0.4892], ["N", 0.0, 0.8333, 0.4892], ["N", 1.0, 0.3333, 0.4892], ["Ga", 0.1667, 0.6667, 0.4461], ["Ga", 0.3333, 1.0, 0.4461], ["Ga", 0.1667, 0.1667, 0.4461], ["Ga", 0.3333, 0.5, 0.4461], ["Ga", 0.5, 0.8333, 0.4461], ["Ga", 0.5, 0.3333, 0.4461], ["Ga", 0.6667, 0.6667, 0.4461], ["Ga", 0.8333, 1.0, 0.4461], ["Ga", 0.6667, 0.1667, 0.4461], ["Ga", 0.8333, 0.5, 0.4461], ["Ga", 0.0, 0.8333, 0.4461], ["Ga", 1.0, 0.3333, 0.4461], ["N", 0.0, 0.5, 0.432], ["N", 0.1667, 0.8333, 0.432], ["N", 0.0, 0.0, 0.432], ["N", 0.1667, 0.3333, 0.432], ["N", 0.3333, 0.6667, 0.432], ["N", 0.3333, 0.1667, 0.432], ["N", 0.5, 0.5, 0.432], ["N", 0.6667, 0.8333, 0.432], ["N", 0.5, 0.0, 0.432], ["N", 0.6667, 0.3333, 0.432], ["N", 0.8333, 0.6667, 0.432], ["N", 0.8333, 0.1667, 0.432], ["Ga", 0.0, 0.5, 0.389], ["Ga", 0.1667, 0.8333, 0.389], ["Ga", 0.0, 0.0, 0.389], ["Ga", 0.1667, 0.3333, 0.389], ["Ga", 0.3333, 0.6667, 0.389], ["Ga", 0.3333, 0.1667, 0.389], ["Ga", 0.5, 0.5, 0.389], ["Ga", 0.6667, 0.8333, 0.389], ["Ga", 0.5, 0.0, 0.389], ["Ga", 0.6667, 0.3333, 0.389], ["Ga", 0.8333, 0.6667, 0.389], ["Ga", 0.8333, 0.1667, 0.389], ["N", 0.1667, 0.6667, 0.3749], ["N", 0.3333, 1.0, 0.3749], ["N", 0.1667, 0.1667, 0.3749], ["N", 0.3333, 0.5, 0.3749], ["N", 0.5, 0.8333, 0.3749], ["N", 0.5, 0.3333, 0.3749], ["N", 0.6667, 0.6667, 0.3749], ["N", 0.8333, 1.0, 0.3749], ["N", 0.6667, 0.1667, 0.3749], ["N", 0.8333, 0.5, 0.3749], ["N", 0.0, 0.8333, 0.3749], ["N", 1.0, 0.3333, 0.3749], ["H", 0.3333, 1.0, 0.3524], ["H", 0.1667, 0.1667, 0.3524], ["H", 0.3333, 0.5, 0.3524], ["H", 0.5, 0.8333, 0.3524], ["H", 0.6667, 0.6667, 0.3524], ["H", 0.6667, 0.1667, 0.3524], ["H", 0.8333, 0.5, 0.3524], ["H", 0.0, 0.8333, 0.3524], ["H", 1.0, 0.3333, 0.3524], ["Ga", 0.0002, 0.4995, 0.9969], ["Ga", 0.1708, 0.8313, 0.9993], ["Ga", 0.002, 0.0037, 0.0023], ["Ga", 0.1697, 0.3372, 0.0007], ["Ga", 0.3425, 0.6695, 0.998], ["Ga", 0.3364, 0.1682, 0.0003], ["Ga", 0.4979, 0.4953, 0.999], ["Ga", 0.6714, 0.84, 0.9985], ["Ga", 0.5032, 0.9984, 0.999], ["Ga", 0.6643, 0.3318, 0.9999], ["Ga", 0.8347, 0.6678, 0.0074], ["Ga", 0.8386, 0.1687, 0.0009], ["N", 0.17, 0.6639, 0.0121], ["N", 0.3366, 0.9998, 0.0135], ["N", 0.1704, 0.1702, 0.0145], ["N", 0.3374, 0.5029, 0.0142], ["N", 0.5041, 0.8344, 0.0141], ["N", 0.5012, 0.3336, 0.0148], ["N", 0.6657, 0.6672, 0.0125], ["N", 0.8354, 0.0015, 0.0151], ["N", 0.6692, 0.1674, 0.0138], ["N", 0.8335, 0.4994, 0.0135], ["N", 0.0033, 0.8341, 0.0146], ["N", 0.0022, 0.3365, 0.0144], ["Ga", 0.1674, 0.6656, 0.056], ["Ga", 0.3345, 0.0002, 0.0567], ["Ga", 0.1679, 0.1681, 0.0574], ["Ga", 0.3338, 0.5009, 0.0569], ["Ga", 0.5001, 0.8334, 0.0568], ["Ga", 0.5, 0.3334, 0.0573], ["Ga", 0.6643, 0.6668, 0.0573], ["Ga", 0.833, 0.0002, 0.0576], ["Ga", 0.6666, 0.1661, 0.0569], ["Ga", 0.8337, 0.4978, 0.0576], ["Ga", 0.0024, 0.835, 0.0582], ["Ga", 0.0004, 0.3339, 0.057], ["N", 0.0, 0.5, 0.0713], ["N", 0.1667, 0.8333, 0.0713], ["N", 0.0, 0.0, 0.0713], ["N", 0.1667, 0.3333, 0.0713], ["N", 0.3333, 0.6667, 0.0713], ["N", 0.3333, 0.1667, 0.0713], ["N", 0.5, 0.5, 0.0713], ["N", 0.6667, 0.8333, 0.0713], ["N", 0.5, 0.0, 0.0713], ["N", 0.6667, 0.3333, 0.0713], ["N", 0.8333, 0.6667, 0.0713], ["N", 0.8333, 0.1667, 0.0713], ["Ga", 0.0, 0.5, 0.1143], ["Ga", 0.1667, 0.8333, 0.1143], ["Ga", 0.0, 0.0, 0.1143], ["Ga", 0.1667, 0.3333, 0.1143], ["Ga", 0.3333, 0.6667, 0.1143], ["Ga", 0.3333, 0.1667, 0.1143], ["Ga", 0.5, 0.5, 0.1143], ["Ga", 0.6667, 0.8333, 0.1143], ["Ga", 0.5, 0.0, 0.1143], ["Ga", 0.6667, 0.3333, 0.1143], ["Ga", 0.8333, 0.6667, 0.1143], ["Ga", 0.8333, 0.1667, 0.1143], ["N", 0.1667, 0.6667, 0.1284], ["N", 0.3333, 1.0, 0.1284], ["N", 0.1667, 0.1667, 0.1284], ["N", 0.3333, 0.5, 0.1284], ["N", 0.5, 0.8333, 0.1284], ["N", 0.5, 0.3333, 0.1284], ["N", 0.6667, 0.6667, 0.1284], ["N", 0.8333, 1.0, 0.1284], ["N", 0.6667, 0.1667, 0.1284], ["N", 0.8333, 0.5, 0.1284], ["N", 0.0, 0.8333, 0.1284], ["N", 1.0, 0.3333, 0.1284], ["Ga", 0.1667, 0.6667, 0.1715], ["Ga", 0.3333, 1.0, 0.1715], ["Ga", 0.1667, 0.1667, 0.1715], ["Ga", 0.3333, 0.5, 0.1715], ["Ga", 0.5, 0.8333, 0.1715], ["Ga", 0.5, 0.3333, 0.1715], ["Ga", 0.6667, 0.6667, 0.1715], ["Ga", 0.8333, 1.0, 0.1715], ["Ga", 0.6667, 0.1667, 0.1715], ["Ga", 0.8333, 0.5, 0.1715], ["Ga", 0.0, 0.8333, 0.1715], ["Ga", 1.0, 0.3333, 0.1715], ["N", 0.0, 0.5, 0.1856], ["N", 0.1667, 0.8333, 0.1856], ["N", 0.0, 0.0, 0.1856], ["N", 0.1667, 0.3333, 0.1856], ["N", 0.3333, 0.6667, 0.1856], ["N", 0.3333, 0.1667, 0.1856], ["N", 0.5, 0.5, 0.1856], ["N", 0.6667, 0.8333, 0.1856], ["N", 0.5, 0.0, 0.1856], ["N", 0.6667, 0.3333, 0.1856], ["N", 0.8333, 0.6667, 0.1856], ["N", 0.8333, 0.1667, 0.1856], ["Ga", 0.0, 0.5, 0.2287], ["Ga", 0.1667, 0.8333, 0.2287], ["Ga", 0.0, 0.0, 0.2287], ["Ga", 0.1667, 0.3333, 0.2287], ["Ga", 0.3333, 0.6667, 0.2287], ["Ga", 0.3333, 0.1667, 0.2287], ["Ga", 0.5, 0.5, 0.2287], ["Ga", 0.6667, 0.8333, 0.2287], ["Ga", 0.5, 0.0, 0.2287], ["Ga", 0.6667, 0.3333, 0.2287], ["Ga", 0.8333, 0.6667, 0.2287], ["Ga", 0.8333, 0.1667, 0.2287], ["N", 0.1667, 0.6667, 0.2428], ["N", 0.3333, 1.0, 0.2428], ["N", 0.1667, 0.1667, 0.2428], ["N", 0.3333, 0.5, 0.2428], ["N", 0.5, 0.8333, 0.2428], ["N", 0.5, 0.3333, 0.2428], ["N", 0.6667, 0.6667, 0.2428], ["N", 0.8333, 1.0, 0.2428], ["N", 0.6667, 0.1667, 0.2428], ["N", 0.8333, 0.5, 0.2428], ["N", 0.0, 0.8333, 0.2428], ["N", 1.0, 0.3333, 0.2428], ["H", 0.3333, 1.0, 0.2652], ["H", 0.1667, 0.1667, 0.2652], ["H", 0.3333, 0.5, 0.2652], ["H", 0.5, 0.8333, 0.2652], ["H", 0.6667, 0.6667, 0.2652], ["H", 0.6667, 0.1667, 0.2652], ["H", 0.8333, 0.5, 0.2652], ["H", 0.0, 0.8333, 0.2652], ["H", 1.0, 0.3333, 0.2652], ["O", 0.1001, 0.8455, 0.7612], ["O", 0.5538, 0.1908, 0.906], ["O", 0.3152, 0.8424, 0.712], ["Hf", 0.0978, 0.6234, 0.7384], ["Hf", 0.5657, 0.595, 0.7996], ["Hf", 0.2201, 0.6945, 0.8883], ["O", 0.0109, 0.269, 0.7881], ["O", 0.5259, 0.5123, 0.7576], ["Hf", 0.5202, 0.192, 0.8089], ["O", 0.9708, 0.4616, 0.6565], ["O", 0.9454, 0.4797, 0.7601], ["O", 0.6141, 0.784, 0.786], ["Hf", 0.664, 0.6451, 0.7267], ["Hf", 0.1929, 0.7414, 0.8187], ["O", 0.7289, 0.3339, 0.8236], ["O", 0.2223, 0.2125, 0.8061], ["O", 0.6601, 0.3696, 0.656], ["Hf", 0.7546, 0.2433, 0.8644], ["O", 0.5667, 0.0959, 0.8486], ["O", 0.0078, 0.0062, 0.962], ["O", 0.507, 0.3633, 0.8044], ["O", 0.4637, 0.6528, 0.904], ["O", 0.6698, 0.4883, 0.7052], ["O", 0.3732, 0.3408, 0.7117], ["Hf", 0.0358, 0.1606, 0.8268], ["O", 0.6507, 0.0069, 0.7071], ["O", 0.3967, 0.8711, 0.903], ["Hf", 0.676, 0.1668, 0.9374], ["Hf", 0.3151, 0.9864, 0.6843], ["Hf", 0.8361, 0.494, 0.6821], ["O", 0.356, 0.1725, 0.6589], ["O", 0.6453, 0.8605, 0.6594], ["O", 0.0209, 0.7674, 0.8233], ["Mg", 0.1377, 0.1521, 0.887], ["O", 0.172, 0.369, 0.9605], ["O", 0.8494, 0.1755, 0.9597], ["Hf", 0.4821, 0.3113, 0.9292], ["Hf", 0.0116, 0.3474, 0.9331], ["Hf", 0.8124, 0.9873, 0.6879], ["O", 0.9958, 0.5272, 0.8173], ["O", 0.4708, 0.4597, 0.9591], ["O", 0.328, 0.1633, 0.9594], ["Hf", 0.6347, 0.9034, 0.7522], ["O", 0.9829, 0.6611, 0.7069], ["Hf", 0.9879, 0.8277, 0.6833], ["O", 0.8847, 0.2179, 0.8393], ["O", 0.0051, 0.9307, 0.9098], ["O", 0.2258, 0.8693, 0.8615], ["O", 0.6576, 0.4979, 0.9139], ["O", 0.7634, 0.6285, 0.806], ["O", 0.1584, 0.3235, 0.6614], ["O", 0.0258, 0.0192, 0.8539], ["O", 0.1586, 0.8571, 0.6566], ["Mg", 0.1806, 0.1948, 0.7031], ["O", 0.5125, 0.9888, 0.755], ["O", 0.5307, 0.9924, 0.9586], ["O", 0.816, 0.3247, 0.7055], ["Hf", 0.5426, 0.8365, 0.9271], ["O", 0.7956, 0.7871, 0.6945], ["O", 0.1772, 0.2973, 0.8566], ["O", 0.6694, 0.2661, 0.7726], ["O", 0.1542, 0.9975, 0.7033], ["O", 0.7181, 0.8184, 0.905], ["Mg", 0.8555, 0.5153, 0.9103], ["O", 0.9832, 0.167, 0.7085], ["Hf", 0.4708, 0.8141, 0.686], ["Mg", 0.0185, 0.8462, 0.87], ["Hf", 0.4996, 0.3138, 0.6882], ["Hf", 0.3475, 0.3144, 0.7692], ["O", 0.1634, 0.8367, 0.9594], ["O", 0.4899, 0.1527, 0.7087], ["O", 0.3525, 0.6662, 0.6592], ["O", 0.1697, 0.2067, 0.7471], ["Hf", 0.9372, 0.8096, 0.7858], ["Hf", 0.8784, 0.3448, 0.7929], ["O", 0.8195, 0.6898, 0.8662], ["O", 0.0076, 0.1786, 0.9127], ["O", 0.5318, 0.55, 0.8474], ["O", 0.6991, 0.8654, 0.9587], ["Hf", 0.3397, 0.5003, 0.9328], ["O", 0.2332, 0.7189, 0.7739], ["O", 0.8749, 0.659, 0.6547], ["O", 0.3566, 0.4704, 0.8008], ["O", 0.3651, 0.3684, 0.9059], ["O", 0.2508, 0.6528, 0.848], ["O", 0.387, 0.1495, 0.7693], ["O", 0.4015, 0.1955, 0.848], ["O", 0.0347, 0.6695, 0.8948], ["Hf", 0.3579, 0.3528, 0.8378], ["O", 0.8395, 0.3117, 0.9093], ["O", 0.7838, 0.128, 0.7591], ["O", 0.5395, 0.7408, 0.7215], ["O", 0.4555, 0.9624, 0.6587], ["O", 0.8531, 0.1585, 0.6598], ["Hf", 0.0128, 0.3385, 0.6846], ["O", 0.3942, 0.6819, 0.9582], ["Hf", 0.8482, 0.5624, 0.8366], ["Hf", 0.6391, 0.6296, 0.8865], ["Hf", 0.6657, 0.1821, 0.7333], ["O", 0.8201, 0.9409, 0.7357], ["O", 0.9649, 0.9748, 0.6587], ["Hf", 0.8662, 0.9859, 0.9278], ["O", 0.949, 0.9955, 0.791], ["O", 0.1745, 0.5091, 0.9114], ["O", 0.3467, 0.9497, 0.8063], ["O", 0.8174, 0.7053, 0.7525], ["O", 0.9657, 0.4751, 0.9575], ["O", 0.6972, 0.0293, 0.9113], ["O", 0.7904, 0.436, 0.8712], ["Hf", 0.3959, 0.0428, 0.8758], ["Hf", 0.9692, 0.1237, 0.7562], ["O", 0.122, 0.493, 0.7134], ["Hf", 0.3135, 0.9406, 0.7634], ["Hf", 0.1608, 0.989, 0.9395], ["O", 0.6336, 0.3061, 0.9597], ["O", 0.2808, 0.0953, 0.9037]]}, "structure_after_r2scan": {"lattice_angstrom": [[9.567, 5.524, 0.0], [-9.567, 5.524, 0.0], [0.0, 0.0, 45.425]], "sites_fractional": [["Ga", 0.9969, 0.4962, 0.6163], ["Ga", 0.163, 0.8331, 0.6172], ["Ga", 0.9935, 0.9976, 0.6186], ["Ga", 0.1625, 0.3287, 0.6203], ["Ga", 0.3324, 0.6661, 0.6199], ["Ga", 0.3313, 0.163, 0.6174], ["Ga", 0.4977, 0.4998, 0.6107], ["Ga", 0.662, 0.8374, 0.6199], ["Ga", 0.4941, 0.9948, 0.6191], ["Ga", 0.6661, 0.3357, 0.6164], ["Ga", 0.8365, 0.6656, 0.6164], ["Ga", 0.8326, 0.1648, 0.6199], ["N", 0.1656, 0.6656, 0.6046], ["N", 0.3319, 0.9984, 0.6031], ["N", 0.1642, 0.164, 0.6049], ["N", 0.3286, 0.4971, 0.6043], ["N", 0.4964, 0.8313, 0.6036], ["N", 0.4965, 0.3319, 0.6025], ["N", 0.6667, 0.6694, 0.6053], ["N", 0.8285, 0.9981, 0.6037], ["N", 0.6633, 0.1647, 0.6056], ["N", 0.8325, 0.4987, 0.6018], ["N", 0.9983, 0.835, 0.6026], ["N", 0.9989, 0.3298, 0.6035], ["Ga", 0.1669, 0.6669, 0.5612], ["Ga", 0.3336, 0.9995, 0.5606], ["Ga", 0.1658, 0.1662, 0.5615], ["Ga", 0.33, 0.4995, 0.5605], ["Ga", 0.4996, 0.8334, 0.5611], ["Ga", 0.4994, 0.3315, 0.5595], ["Ga", 0.6688, 0.6697, 0.5605], ["Ga", 0.8328, 0.0001, 0.5612], ["Ga", 0.6665, 0.1654, 0.5616], ["Ga", 0.8338, 0.4999, 0.5598], ["Ga", 0.0006, 0.8347, 0.5604], ["Ga", 0.9995, 0.332, 0.561], ["N", 0.0, 0.5, 0.5464], ["N", 0.1667, 0.8333, 0.5464], ["N", 0.0, 0.0, 0.5464], ["N", 0.1667, 0.3333, 0.5464], ["N", 0.3333, 0.6667, 0.5464], ["N", 0.3333, 0.1667, 0.5464], ["N", 0.5, 0.5, 0.5464], ["N", 0.6667, 0.8333, 0.5464], ["N", 0.5, 0.0, 0.5464], ["N", 0.6667, 0.3333, 0.5464], ["N", 0.8333, 0.6667, 0.5464], ["N", 0.8333, 0.1667, 0.5464], ["Ga", 0.0, 0.5, 0.5033], ["Ga", 0.1667, 0.8333, 0.5033], ["Ga", 0.0, 0.0, 0.5033], ["Ga", 0.1667, 0.3333, 0.5033], ["Ga", 0.3333, 0.6667, 0.5033], ["Ga", 0.3333, 0.1667, 0.5033], ["Ga", 0.5, 0.5, 0.5033], ["Ga", 0.6667, 0.8333, 0.5033], ["Ga", 0.5, 0.0, 0.5033], ["Ga", 0.6667, 0.3333, 0.5033], ["Ga", 0.8333, 0.6667, 0.5033], ["Ga", 0.8333, 0.1667, 0.5033], ["N", 0.1667, 0.6667, 0.4892], ["N", 0.3333, 1.0, 0.4892], ["N", 0.1667, 0.1667, 0.4892], ["N", 0.3333, 0.5, 0.4892], ["N", 0.5, 0.8333, 0.4892], ["N", 0.5, 0.3333, 0.4892], ["N", 0.6667, 0.6667, 0.4892], ["N", 0.8333, 1.0, 0.4892], ["N", 0.6667, 0.1667, 0.4892], ["N", 0.8333, 0.5, 0.4892], ["N", 0.0, 0.8333, 0.4892], ["N", 1.0, 0.3333, 0.4892], ["Ga", 0.1667, 0.6667, 0.4461], ["Ga", 0.3333, 1.0, 0.4461], ["Ga", 0.1667, 0.1667, 0.4461], ["Ga", 0.3333, 0.5, 0.4461], ["Ga", 0.5, 0.8333, 0.4461], ["Ga", 0.5, 0.3333, 0.4461], ["Ga", 0.6667, 0.6667, 0.4461], ["Ga", 0.8333, 1.0, 0.4461], ["Ga", 0.6667, 0.1667, 0.4461], ["Ga", 0.8333, 0.5, 0.4461], ["Ga", 0.0, 0.8333, 0.4461], ["Ga", 1.0, 0.3333, 0.4461], ["N", 0.0, 0.5, 0.432], ["N", 0.1667, 0.8333, 0.432], ["N", 0.0, 0.0, 0.432], ["N", 0.1667, 0.3333, 0.432], ["N", 0.3333, 0.6667, 0.432], ["N", 0.3333, 0.1667, 0.432], ["N", 0.5, 0.5, 0.432], ["N", 0.6667, 0.8333, 0.432], ["N", 0.5, 0.0, 0.432], ["N", 0.6667, 0.3333, 0.432], ["N", 0.8333, 0.6667, 0.432], ["N", 0.8333, 0.1667, 0.432], ["Ga", 0.0, 0.5, 0.389], ["Ga", 0.1667, 0.8333, 0.389], ["Ga", 0.0, 0.0, 0.389], ["Ga", 0.1667, 0.3333, 0.389], ["Ga", 0.3333, 0.6667, 0.389], ["Ga", 0.3333, 0.1667, 0.389], ["Ga", 0.5, 0.5, 0.389], ["Ga", 0.6667, 0.8333, 0.389], ["Ga", 0.5, 0.0, 0.389], ["Ga", 0.6667, 0.3333, 0.389], ["Ga", 0.8333, 0.6667, 0.389], ["Ga", 0.8333, 0.1667, 0.389], ["N", 0.1667, 0.6667, 0.3749], ["N", 0.3333, 1.0, 0.3749], ["N", 0.1667, 0.1667, 0.3749], ["N", 0.3333, 0.5, 0.3749], ["N", 0.5, 0.8333, 0.3749], ["N", 0.5, 0.3333, 0.3749], ["N", 0.6667, 0.6667, 0.3749], ["N", 0.8333, 1.0, 0.3749], ["N", 0.6667, 0.1667, 0.3749], ["N", 0.8333, 0.5, 0.3749], ["N", 0.0, 0.8333, 0.3749], ["N", 1.0, 0.3333, 0.3749], ["H", 0.3333, 1.0, 0.3524], ["H", 0.1667, 0.1667, 0.3524], ["H", 0.3333, 0.5, 0.3524], ["H", 0.5, 0.8333, 0.3524], ["H", 0.6667, 0.6667, 0.3524], ["H", 0.6667, 0.1667, 0.3524], ["H", 0.8333, 0.5, 0.3524], ["H", 0.0, 0.8333, 0.3524], ["H", 1.0, 0.3333, 0.3524], ["Ga", 0.001, 0.4995, 0.9971], ["Ga", 0.1709, 0.8324, 0.999], ["Ga", 0.0017, 0.0039, 0.0022], ["Ga", 0.17, 0.3375, 1.0], ["Ga", 0.3424, 0.6698, 0.9979], ["Ga", 0.3366, 0.1691, 0.0], ["Ga", 0.4973, 0.4955, 0.9987], ["Ga", 0.6712, 0.8406, 0.9987], ["Ga", 0.5035, 0.999, 0.9989], ["Ga", 0.6645, 0.3322, 0.9999], ["Ga", 0.8349, 0.6682, 0.0068], ["Ga", 0.8387, 0.1695, 0.0007], ["N", 0.1706, 0.6654, 0.0121], ["N", 0.337, 0.0008, 0.0134], ["N", 0.1705, 0.1707, 0.0144], ["N", 0.3371, 0.503, 0.0141], ["N", 0.5038, 0.8348, 0.0142], ["N", 0.5013, 0.3343, 0.0147], ["N", 0.6657, 0.6674, 0.0125], ["N", 0.8357, 0.0024, 0.0152], ["N", 0.6695, 0.1679, 0.0139], ["N", 0.8339, 0.4999, 0.0136], ["N", 0.0034, 0.8346, 0.0146], ["N", 0.0032, 0.3367, 0.0144], ["Ga", 0.1676, 0.6659, 0.0558], ["Ga", 0.3346, 0.0004, 0.0565], ["Ga", 0.168, 0.1684, 0.0571], ["Ga", 0.3335, 0.5007, 0.0567], ["Ga", 0.4999, 0.8335, 0.0567], ["Ga", 0.4999, 0.3334, 0.0571], ["Ga", 0.6642, 0.6667, 0.057], ["Ga", 0.8331, 0.0005, 0.0575], ["Ga", 0.6667, 0.1661, 0.0567], ["Ga", 0.8337, 0.4979, 0.0573], ["Ga", 0.0023, 0.835, 0.0579], ["Ga", 0.0007, 0.3339, 0.0568], ["N", 0.0, 0.5, 0.0713], ["N", 0.1667, 0.8333, 0.0713], ["N", 0.0, 0.0, 0.0713], ["N", 0.1667, 0.3333, 0.0713], ["N", 0.3333, 0.6667, 0.0713], ["N", 0.3333, 0.1667, 0.0713], ["N", 0.5, 0.5, 0.0713], ["N", 0.6667, 0.8333, 0.0713], ["N", 0.5, 0.0, 0.0713], ["N", 0.6667, 0.3333, 0.0713], ["N", 0.8333, 0.6667, 0.0713], ["N", 0.8333, 0.1667, 0.0713], ["Ga", 0.0, 0.5, 0.1143], ["Ga", 0.1667, 0.8333, 0.1143], ["Ga", 0.0, 0.0, 0.1143], ["Ga", 0.1667, 0.3333, 0.1143], ["Ga", 0.3333, 0.6667, 0.1143], ["Ga", 0.3333, 0.1667, 0.1143], ["Ga", 0.5, 0.5, 0.1143], ["Ga", 0.6667, 0.8333, 0.1143], ["Ga", 0.5, 0.0, 0.1143], ["Ga", 0.6667, 0.3333, 0.1143], ["Ga", 0.8333, 0.6667, 0.1143], ["Ga", 0.8333, 0.1667, 0.1143], ["N", 0.1667, 0.6667, 0.1284], ["N", 0.3333, 1.0, 0.1284], ["N", 0.1667, 0.1667, 0.1284], ["N", 0.3333, 0.5, 0.1284], ["N", 0.5, 0.8333, 0.1284], ["N", 0.5, 0.3333, 0.1284], ["N", 0.6667, 0.6667, 0.1284], ["N", 0.8333, 1.0, 0.1284], ["N", 0.6667, 0.1667, 0.1284], ["N", 0.8333, 0.5, 0.1284], ["N", 0.0, 0.8333, 0.1284], ["N", 1.0, 0.3333, 0.1284], ["Ga", 0.1667, 0.6667, 0.1715], ["Ga", 0.3333, 1.0, 0.1715], ["Ga", 0.1667, 0.1667, 0.1715], ["Ga", 0.3333, 0.5, 0.1715], ["Ga", 0.5, 0.8333, 0.1715], ["Ga", 0.5, 0.3333, 0.1715], ["Ga", 0.6667, 0.6667, 0.1715], ["Ga", 0.8333, 1.0, 0.1715], ["Ga", 0.6667, 0.1667, 0.1715], ["Ga", 0.8333, 0.5, 0.1715], ["Ga", 0.0, 0.8333, 0.1715], ["Ga", 1.0, 0.3333, 0.1715], ["N", 0.0, 0.5, 0.1856], ["N", 0.1667, 0.8333, 0.1856], ["N", 0.0, 0.0, 0.1856], ["N", 0.1667, 0.3333, 0.1856], ["N", 0.3333, 0.6667, 0.1856], ["N", 0.3333, 0.1667, 0.1856], ["N", 0.5, 0.5, 0.1856], ["N", 0.6667, 0.8333, 0.1856], ["N", 0.5, 0.0, 0.1856], ["N", 0.6667, 0.3333, 0.1856], ["N", 0.8333, 0.6667, 0.1856], ["N", 0.8333, 0.1667, 0.1856], ["Ga", 0.0, 0.5, 0.2287], ["Ga", 0.1667, 0.8333, 0.2287], ["Ga", 0.0, 0.0, 0.2287], ["Ga", 0.1667, 0.3333, 0.2287], ["Ga", 0.3333, 0.6667, 0.2287], ["Ga", 0.3333, 0.1667, 0.2287], ["Ga", 0.5, 0.5, 0.2287], ["Ga", 0.6667, 0.8333, 0.2287], ["Ga", 0.5, 0.0, 0.2287], ["Ga", 0.6667, 0.3333, 0.2287], ["Ga", 0.8333, 0.6667, 0.2287], ["Ga", 0.8333, 0.1667, 0.2287], ["N", 0.1667, 0.6667, 0.2428], ["N", 0.3333, 1.0, 0.2428], ["N", 0.1667, 0.1667, 0.2428], ["N", 0.3333, 0.5, 0.2428], ["N", 0.5, 0.8333, 0.2428], ["N", 0.5, 0.3333, 0.2428], ["N", 0.6667, 0.6667, 0.2428], ["N", 0.8333, 1.0, 0.2428], ["N", 0.6667, 0.1667, 0.2428], ["N", 0.8333, 0.5, 0.2428], ["N", 0.0, 0.8333, 0.2428], ["N", 1.0, 0.3333, 0.2428], ["H", 0.3333, 1.0, 0.2652], ["H", 0.1667, 0.1667, 0.2652], ["H", 0.3333, 0.5, 0.2652], ["H", 0.5, 0.8333, 0.2652], ["H", 0.6667, 0.6667, 0.2652], ["H", 0.6667, 0.1667, 0.2652], ["H", 0.8333, 0.5, 0.2652], ["H", 0.0, 0.8333, 0.2652], ["H", 1.0, 0.3333, 0.2652], ["O", 0.0978, 0.8423, 0.7615], ["O", 0.5528, 0.1905, 0.9063], ["O", 0.3158, 0.844, 0.7121], ["Hf", 0.1008, 0.6291, 0.7383], ["Hf", 0.5638, 0.5987, 0.8008], ["Hf", 0.2216, 0.6948, 0.8878], ["O", 0.0135, 0.2726, 0.7885], ["O", 0.517, 0.51, 0.7587], ["Hf", 0.5185, 0.1933, 0.8096], ["O", 0.9696, 0.466, 0.6563], ["O", 0.9463, 0.4837, 0.7592], ["O", 0.6145, 0.7889, 0.787], ["Hf", 0.6539, 0.6373, 0.7269], ["Hf", 0.1885, 0.7384, 0.8185], ["O", 0.7288, 0.3263, 0.823], ["O", 0.2223, 0.213, 0.8081], ["O", 0.6642, 0.3837, 0.6549], ["Hf", 0.7509, 0.2386, 0.8641], ["O", 0.5621, 0.0921, 0.8491], ["O", 0.0063, 0.0051, 0.962], ["O", 0.5085, 0.3665, 0.8065], ["O", 0.4592, 0.6592, 0.9037], ["O", 0.6727, 0.4849, 0.7067], ["O", 0.3808, 0.3749, 0.699], ["Hf", 0.0317, 0.1584, 0.827], ["O", 0.6495, 0.0095, 0.7074], ["O", 0.3942, 0.8741, 0.9036], ["Hf", 0.6765, 0.1687, 0.9372], ["Hf", 0.3159, 0.9906, 0.6848], ["Hf", 0.8393, 0.501, 0.6829], ["O", 0.3646, 0.1689, 0.6574], ["O", 0.6455, 0.8609, 0.6599], ["O", 0.0169, 0.7652, 0.8235], ["Mg", 0.119, 0.1324, 0.8861], ["O", 0.1733, 0.3672, 0.9599], ["O", 0.8487, 0.1766, 0.9599], ["Hf", 0.4862, 0.3151, 0.9288], ["Hf", 0.0118, 0.3473, 0.9325], ["Hf", 0.8124, 0.9904, 0.6886], ["O", 0.9924, 0.5259, 0.8168], ["O", 0.4692, 0.4604, 0.9589], ["O", 0.3274, 0.1662, 0.9593], ["Hf", 0.6412, 0.9098, 0.7531], ["O", 0.9853, 0.6675, 0.7071], ["Hf", 0.9883, 0.8334, 0.6841], ["O", 0.8813, 0.2088, 0.8407], ["O", 0.0057, 0.9321, 0.9092], ["O", 0.2238, 0.8685, 0.8619], ["O", 0.6655, 0.5002, 0.9157], ["O", 0.7606, 0.6294, 0.8064], ["O", 0.1507, 0.3227, 0.6603], ["O", 0.0135, 0.0084, 0.8525], ["O", 0.1586, 0.86, 0.657], ["Mg", 0.1895, 0.2147, 0.7007], ["O", 0.5149, 0.9916, 0.7559], ["O", 0.5304, 0.9941, 0.9588], ["O", 0.8144, 0.3259, 0.7046], ["Hf", 0.5399, 0.839, 0.9272], ["O", 0.7952, 0.7888, 0.6958], ["O", 0.1719, 0.2886, 0.8583], ["O", 0.6667, 0.2706, 0.7715], ["O", 0.1569, 0.0084, 0.7026], ["O", 0.7153, 0.8138, 0.9059], ["Mg", 0.854, 0.5149, 0.9087], ["O", 0.9875, 0.1742, 0.708], ["Hf", 0.4699, 0.8151, 0.6868], ["Mg", 0.0129, 0.8391, 0.8692], ["Hf", 0.5055, 0.3192, 0.6862], ["Hf", 0.3439, 0.3158, 0.7733], ["O", 0.163, 0.8408, 0.9592], ["O", 0.4829, 0.1575, 0.7099], ["O", 0.3537, 0.6685, 0.6594], ["O", 0.1848, 0.2278, 0.7453], ["Hf", 0.9348, 0.8104, 0.7858], ["Hf", 0.8756, 0.3439, 0.791], ["O", 0.8139, 0.682, 0.8671], ["O", 0.0043, 0.1754, 0.9131], ["O", 0.5331, 0.5543, 0.8482], ["O", 0.6971, 0.8672, 0.9592], ["Hf", 0.3408, 0.5036, 0.9319], ["O", 0.2341, 0.7198, 0.774], ["O", 0.8753, 0.665, 0.6553], ["O", 0.3552, 0.4713, 0.8039], ["O", 0.3928, 0.3926, 0.9031], ["O", 0.2508, 0.653, 0.8477], ["O", 0.3841, 0.1503, 0.771], ["O", 0.4007, 0.1947, 0.8484], ["O", 0.0337, 0.6634, 0.8935], ["Hf", 0.358, 0.3551, 0.8408], ["O", 0.8391, 0.312, 0.9092], ["O", 0.7918, 0.1412, 0.7587], ["O", 0.543, 0.7464, 0.7224], ["O", 0.4563, 0.9637, 0.6592], ["O", 0.849, 0.1594, 0.6598], ["Hf", 0.0095, 0.3417, 0.6844], ["O", 0.3923, 0.6804, 0.9582], ["Hf", 0.8437, 0.5585, 0.8363], ["Hf", 0.6348, 0.6244, 0.8876], ["Hf", 0.6625, 0.1847, 0.7328], ["O", 0.8267, 0.9541, 0.7354], ["O", 0.9616, 0.9756, 0.6586], ["Hf", 0.8622, 0.9827, 0.928], ["O", 0.9566, 0.0014, 0.7894], ["O", 0.1742, 0.507, 0.9109], ["O", 0.3441, 0.9482, 0.8068], ["O", 0.8054, 0.7103, 0.7533], ["O", 0.9692, 0.4742, 0.958], ["O", 0.6969, 0.0289, 0.9115], ["O", 0.7816, 0.4298, 0.8705], ["Hf", 0.3928, 0.0423, 0.8761], ["Hf", 0.9791, 0.1352, 0.7553], ["O", 0.1205, 0.4972, 0.7127], ["Hf", 0.315, 0.943, 0.7643], ["Hf", 0.1608, 0.9932, 0.9393], ["O", 0.6331, 0.3055, 0.96], ["O", 0.2811, 0.1034, 0.9036]]}, "definitions": "The barrier for holes is the channel's valence edge less the insulator's, and that for electrons is the insulator's conduction edge less the channel's. By our own rule, the glass's valence edge passes over one filled level for every 20 anions, which in oxides usually puts it 0.2 to 0.7 eV under the highest, and with nitrogen can put it further. Its conduction edge passes over up to as many empty levels that are spread over fewer than ten atoms.", "run_times": ["r²SCAN and HSE06 on the channel's crystal (4 atoms): 11 s on 16 vCPUs (Intel Xeon).", "melt, quench and vibrations of the glass with PET-MAD, 6 runs (104 atoms): 1,799 to 2,653 s each on 4 vCPUs (AMD EPYC).", "r²SCAN relaxation of the glass in the DFT code, 6 runs (104 atoms): 200 to 712 s each on 16 vCPUs (AMD EPYC).", "levels of the glass in the DFT code, once with HSE06 and twice with dielectric-dependent PBE0, 6 runs (104 atoms): 451 to 629 s each on 16 vCPUs (AMD EPYC).", "melt and quench of the insulator on the channel with PET-MAD, 10 runs (284 atoms): 1,389 to 2,737 s each on 16 vCPUs (AMD EPYC).", "r²SCAN relaxation of the stack in the DFT code, 10 runs (374 atoms): 408 to 1,107 s each on 16 vCPUs (AMD EPYC, Intel Xeon)."]}